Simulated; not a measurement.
{"formula": "BaLaMnSnO6", "space_group": "Cm", "property": "magnetocrystalline anisotropy and orbital moments", "method": {"name": "r²SCAN with spin–orbit coupling, in the projected form, by second variation", "program": "dft", "known_error": "Our tests hardly cover such a crystal, and so don't give its error. r²SCAN has no unique form for spins that can tilt. On 60 random magnets with small cells, in the DFT code but with older PAW data and coarser k-meshes, the spin–orbit part in its multicollinear form, which we trust less, differed from the projected form's by a median of 21%, and had the other sign for 6. In the projected form, second variation came within 10% of self-consistent runs for 56 of the 58 of those that had both."}, "notes": ["The anisotropy field is 2K/M, the magnetic hardness is √(K/μ₀M²), and the bound on the energy product is for a coercivity as large as that field.", "None of the insulators with first-row d³ or high-spin d⁵ ions that we set against measurement had a measured anisotropy over 0.3 meV per magnetic atom. Where the calculated one was larger, PBE and r²SCAN have differed by as much as a factor of two or three.", "The anisotropy is for 0 K, and includes the dipolar energy. We haven't tested the orbital moments against measurements.", "An element's sites are numbered as they come in the structure.", "The remaining notes are on the crystal's structure and ground state.", "In our tests on oxides, the gap in r²SCAN with a U missed measured ones by 0.5 eV on average, and was about as often too wide as too narrow.", "r²SCAN+U can choose the wrong magnetic order, or give one to a crystal that really has none."], "caution": "Some of these results are doubtful; see the notes after them.", "structure": {"cell": {"a": 10.02, "b": 5.616, "c": 5.641, "beta": 122.98}, "sites": [["Ba", "2a", 0, 0, 0], ["La", "2a", 0.495, 0, 0.4756], ["Mn", "2a", 0.7513, 0, 0.2525], ["Sn", "2a", 0.2482, 0, 0.7442], ["O", "2a", 0.0096, 0, 0.5492], ["O", "2a", 0.4839, 0, 0.89], ["O", "4b", 0.2105, 0.2702, 0.4616], ["O", "4b", 0.2858, 0.244, 0.0557]], "relaxed_in": "r²SCAN+U (U = 1.7 eV on Mn)", "starting_structure": "a calculated one from the Alexandria database"}, "values": {"anisotropy_constant_MJ_per_m3": 0.82, "anisotropy_energy_meV_per_magnetic_atom": 0.68, "easy_axis": "[0.79 0 1]", "direction_is_clear_of_the_known_error": null, "anisotropy_field_T": 5.9, "magnetic_hardness_parameter": 2.9, "bound_on_the_energy_product_kJ_per_m3": 24, "spin_magnetisation_T": 0.35, "orbital_moments_μB": {"spins along [0.79 0 1]": {"Mn": -0.023}, "spins along [−0.16 0 1]": {"Mn": -0.003}}}, "ground_state": {"method": "r²SCAN+U", "program": "dft", "energy_above_hull_meV_per_atom": 61, "magnetic_order": "ferromagnetic"}, "notes_on_the_results": {"notes": ["These values may be far off, even in sign, since it is an insulator whose Mn has 4 of one spin's d orbitals, and none of the other's, over 80% full.", "Spin–orbit coupling is added to the collinear state by second variation. In r²SCAN the spin moments within atomic spheres are Mn 3.29, O1 0.04, O2 0.03 μB. This calculation leaves out the U, so its moments and gap differ from the ground state's. Without spin–orbit coupling, and on a rough k-mesh, the gap is about 0.7 eV.", "The easiest direction comes out as [0.79 0 1]. Spins along [−0.16 0 1] cost 0.68 meV per magnetic atom more, and along b, the hardest, 0.68. The barrier between the first two is K = 0.82 MJ/m³, to within about 0.01 from the k-points and their smearing.", "In meV per magnetic atom, the energy along [−0.16 0 1] less that along [0.79 0 1] is made of +0.68 from spin–orbit coupling in second variation and +0.00 from the dipolar fields between the atoms (without a sample's shape). Half the change in each element's spin–orbit energy is Ba +0.00, La +0.00, Mn +0.69, Sn +0.03, O −0.03. That splits what two elements cause together equally between them, and would add up to the first part if second order were exact.", "Orbital moments are means over a site's atoms, projected on orthogonalised (Löwdin) atomic orbitals, in second variation, and positive where parallel to the atom's spin.", "The dipolar part is summed over the spin density of the run without spin–orbit coupling. It leaves out each atom's field on itself, taking an atom to be all the points that lie nearest to it. With touching spheres as the atoms, it would be +0.02 meV per magnetic atom, in place of +0.00.", "In its projected form, r²SCAN sees the spin density only along the direction that is being tested, so a tilt of the spins away from that direction has no exchange field.", "The finest k-mesh has 1,000 points, with a smearing of 0.05 eV. The directions are compared by their free energies at that smearing. The PAW data and the cutoff, of 594 eV, are the defaults of the DFT code.", "The remaining notes are on the crystal's structure and ground state.", "The gap depends on the magnetic order: on the k-points of the final runs in r²SCAN+U, an order with opposed spins at +3.3 meV per Mn has a gap about 0.4 eV wider than the given order's."]}, "run_times": {"this_property": ["r²SCAN single point (10 atoms, 5×5×5 k-mesh, spin-polarised): 29 s on 4 vCPUs (Intel Xeon).", "NumPy and SciPy, dipolar sum over the spin density: 7 s on 4 vCPUs (Intel Xeon).", "r²SCAN single point with force-theorem magnetic anisotropy, continued from the converged state (10 atoms, 5×5×5 k-mesh, 10×10×10 k-mesh for the non-self-consistent bands, spin-polarised): 4.2 min on 4 vCPUs (Intel Xeon).", "Together these used 19 vCPU-minutes."]}}